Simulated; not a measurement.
{"formula": "Cs2HoYSe4", "space_group": "P2/m", "property": "band gap", "method": {"name": "HSE06, without phonons or spin–orbit coupling", "program": "our DFT code", "known_error": "In our tests on six semiconductors with 4f electrons in the core, HSE06's gap was narrower than the measured one, mostly an edge of absorption, by 0.35 eV on average and by up to 0.6."}, "notes": ["Real 4f levels can lie within the gap, and absorb light below it.", "Coordinates of k are in the reciprocal axes of the conventional cell.", "The remaining notes are on the crystal's structure and ground state.", "Ho is calculated as trivalent, with its 4f electrons held in the core, so their moment and levels are left out. Its PAW file is pslibrary's, regenerated with an added f projector that was set by agreement with VASP."], "structure": {"cell": {"a": 7.271, "b": 4.201, "c": 8.653, "beta": 106.26}, "sites": [["Cs", "1a", 0, 0, 0], ["Cs", "1e", 0.5, 0.5, 0], ["Ho", "1f", 0, 0.5, 0.5], ["Y", "1g", 0.5, 0, 0.5], ["Se", "2m", 0.227, 0, 0.6861], ["Se", "2n", 0.2695, 0.5, 0.3132]], "relaxed_in": "r²SCAN+rVV10", "starting_structure": "a calculated one from the Alexandria database"}, "values": {"band_gap_eV": 2.59, "gap_type": "direct", "valence_top_at": "Γ", "conduction_bottom_at": "Γ", "least_direct_gap_eV": 2.59}, "ground_state": {"method": "r²SCAN+rVV10", "program": "our DFT code", "energy_above_hull_meV_per_atom": 1, "band_gap_eV": 2.11, "magnetic_order_without_4f_moments": "none"}, "notes_on_the_results": {"notes": ["The conduction bands are as low at the zone-boundary point k = (0.5, 0.5, −0.5), to within 0.01 eV."]}, "run_times": {"this_property": ["Our DFT code, HSE06 single point with band energies (8 atoms, 48 k-points, bands at 3 k-points): 2.5 min on 16 vCPUs (Intel Xeon)."]}}